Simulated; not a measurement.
{"subject": "Segregation of Ni to the coincidence interface of Mo(110) with Ta-terminated WC-type TaN(0001)", "series": ["Guests at the coincidence interface of Mo(110) with Ta-terminated WC-type TaN(0001), in which the guest changes", "Ni at the interfaces of Mo (bcc), in which the other material or the faces that meet changes"], "method": "Plane-wave PAW r²SCAN, at a cutoff of 510 eV, with no spin–orbit coupling, zero-point energy or entropy. The periodic cell has 188 sites and one guest for every 1.05 nm² of the interface, 7.7 Å from its images. Its size is fixed, and its second interface, whose atoms are held, is 13.5 Å away across the Mo. The learned potential PET-MAD proposed forms at the interface from 45 starts. r²SCAN relaxed 8 of those forms, mostly the likeliest to be lowest. The perfect crystal, in a cell of 128 sites, was searched likewise. The starts had the guest both on sites and in holes, and an atom that it replaces goes to the perfect crystal. A guest beside a vacancy wasn't tried, and a large one may lie lower there. Nor was it tried on the sites of the TaN or inside that, where it may lie lower. Relaxations ran to 0.015 eV/Å, looser than the program's default, on 3 k-points with a Gaussian smearing of 0.25 eV. Each energy is a single point on 23 k-points, at a smearing of 0.15 eV, with a search for lower electronic states, extrapolated to no smearing. In those the program solves a few k-points and interpolates to the rest, which isn't its default, and the search's trials take a coarser mesh. The other cells' meshes are about as dense. The other methods are such single points on r²SCAN's lowest structures, scaled to their own volume of Mo: PBEsol (480 eV, lengths × 0.9932) and RPBE (480 eV, lengths × 1.008). Neighbours are an element's atoms up to 1.25 times as far as its nearest. A segregation energy is a form's energy less that of the guest's lowest form in the perfect crystal, so a negative one means that the interface binds it. Whether the guest would dissolve or precipitate isn't tested.", "known_errors": "In our tests on 6 cases at interfaces, twice the area moved the lowest segregation energy by 0.04 eV on average (8% of the mean size, and at most 0.11 eV), and the change in the work of separation by 0.07 eV on average (8% of the mean size, and at most 0.18 eV). Harder searches on other potentials found a form over 0.05 eV lower, in the bulk or at the interface, in none of 20 random cases, and on the faces in 4 of 20. None of those tests had a compound wire or SiO2. ", "lab_check": "Too few measurements could be compared to pass or fail our segregation energies at interfaces. Against the only one, a loosely measured enthalpy at Al's interface with Al₂O₃, r²SCAN bound the guest too weakly, by 57% of the measured size.", "clean_interface": {"method": "r²SCAN", "surface_cells_of_wire_and_partner": [15, 14], "angle_between_their_shortest_lattice_vectors_deg": 0.4, "wire_strain_percent": 0, "partner_principal_strains_percent": [1.4, -0.7], "wire_thickness_A": 13.5, "partner_thickness_A": 11.0, "wire_atoms_in_a_full_layer": 15, "wire_atoms_added_at_the_interface": 0, "wires_outer_layers": [{"atoms": 15, "spacing_from_the_partners_first_layer_A": 2.37}], "pairs_across_the_interface": {"Mo-N": {"shortest_A": 3.87}, "Mo-Ta": {"shortest_A": 2.72, "within_3.89_A": {"pairs_per_nm2": 53.2, "mean_A": 3.09}}}, "work_of_separation_J_m2": 5.8, "work_of_parting_one_layer_within_the_wire_J_m2": 6.04, "found_by": "learned potentials' searches over translations and the number of the wire's atoms, with the lowest forms relaxed in r²SCAN. The orientation and termination were chosen, and the interface was kept sharp."}, "in_the_perfect_crystal": [{"form": "in place of Mo", "r²SCAN": {"site_without_the_guest": {"neighbours": "14 Mo at a mean 2.91 Å", "Voronoi_volume_A3": 15.6}, "guest_to_neighbours_A": {"Mo": [2.73, 2.73, 2.73, 2.73, 2.73, 2.74, 2.74, 2.74, 3.09, 3.09, 3.1, 3.1, 3.1, 3.1]}, "guest_Voronoi_volume_A3": 15.5, "largest_move_of_the_host_A": 0.06, "guest_Bader_charge_e": -0.45, "guest_Hirshfeld_moment_muB": 0.0}, "PBEsol": {"guest_Hirshfeld_moment_muB": 0.0}, "RPBE": {"guest_Hirshfeld_moment_muB": 0.0}}], "at_the_interface": [{"form": "in place of Mo, 1.2 Å from the plane", "such_places_per_nm2": 0.95, "r²SCAN": {"site_without_the_guest": {"neighbours": "10 Mo at a mean 2.88 Å and 3 Ta at a mean 2.98 Å", "Voronoi_volume_A3": 16.1}, "guest_to_neighbours_A": {"Mo": [2.62, 2.7, 2.7, 2.71, 2.82, 2.83, 3.03, 3.11, 3.15, 3.23], "Ta": [2.7, 2.92, 2.94]}, "guest_Voronoi_volume_A3": 15.9, "largest_move_of_the_host_A": 0.08, "guest_Bader_charge_e": -0.62, "guest_Hirshfeld_moment_muB": 0.0, "segregation_energy_eV": -0.51}, "PBEsol": {"guest_Hirshfeld_moment_muB": 0.0}, "RPBE": {"guest_Hirshfeld_moment_muB": 0.0}}, {"form": "in place of Mo, 1.2 Å from the plane", "such_places_per_nm2": 0.95, "r²SCAN": {"site_without_the_guest": {"neighbours": "10 Mo at a mean 2.89 Å and 3 Ta at a mean 2.99 Å", "Voronoi_volume_A3": 16.3}, "guest_to_neighbours_A": {"Mo": [2.63, 2.68, 2.71, 2.71, 2.82, 2.85, 3.03, 3.13, 3.13, 3.26], "Ta": [2.7, 2.89, 2.98]}, "guest_Voronoi_volume_A3": 15.9, "largest_move_of_the_host_A": 0.09, "guest_Bader_charge_e": -0.62, "guest_Hirshfeld_moment_muB": 0.0, "segregation_energy_eV": -0.5}}, {"form": "in place of Mo, 1.2 Å from the plane", "such_places_per_nm2": 0.95, "r²SCAN": {"site_without_the_guest": {"neighbours": "10 Mo at a mean 2.88 Å and 3 Ta at a mean 2.96 Å", "Voronoi_volume_A3": 16.1}, "guest_to_neighbours_A": {"Mo": [2.63, 2.68, 2.72, 2.74, 2.8, 2.81, 3.03, 3.09, 3.16, 3.17], "Ta": [2.71, 2.89, 3.0]}, "guest_Voronoi_volume_A3": 15.8, "largest_move_of_the_host_A": 0.1, "guest_Bader_charge_e": -0.61, "guest_Hirshfeld_moment_muB": 0.0, "segregation_energy_eV": -0.45}}, {"form": "in place of Mo, 1.2 Å from the plane", "such_places_per_nm2": 0.95, "r²SCAN": {"site_without_the_guest": {"neighbours": "10 Mo at a mean 2.90 Å and 3 Ta at a mean 2.98 Å", "Voronoi_volume_A3": 16.3}, "guest_to_neighbours_A": {"Mo": [2.67, 2.67, 2.68, 2.69, 2.75, 2.8, 3.06, 3.07, 3.09, 3.22], "Ta": [2.71, 3.01, 3.07]}, "guest_Voronoi_volume_A3": 15.9, "largest_move_of_the_host_A": 0.08, "guest_Bader_charge_e": -0.56, "guest_Hirshfeld_moment_muB": 0.22, "segregation_energy_eV": -0.4}}, {"form": "in place of Mo, 1.2 Å from the plane", "such_places_per_nm2": 0.95, "r²SCAN": {"site_without_the_guest": {"neighbours": "10 Mo at a mean 2.89 Å and 3 Ta at a mean 2.96 Å", "Voronoi_volume_A3": 16.2}, "guest_to_neighbours_A": {"Mo": [2.67, 2.67, 2.67, 2.71, 2.75, 2.8, 3.05, 3.07, 3.08, 3.2], "Ta": [2.71, 3.0, 3.06]}, "guest_Voronoi_volume_A3": 15.8, "largest_move_of_the_host_A": 0.09, "guest_Bader_charge_e": -0.56, "guest_Hirshfeld_moment_muB": 0.26, "segregation_energy_eV": -0.4}}, {"form": "in place of Mo, 1.2 Å from the plane", "such_places_per_nm2": 0.95, "r²SCAN": {"site_without_the_guest": {"neighbours": "10 Mo at a mean 2.90 Å and 3 Ta at a mean 2.94 Å", "Voronoi_volume_A3": 16.2}, "guest_to_neighbours_A": {"Mo": [2.67, 2.68, 2.69, 2.74, 2.74, 2.8, 3.05, 3.05, 3.09, 3.16], "Ta": [2.71, 2.94, 3.11]}, "guest_Voronoi_volume_A3": 15.8, "largest_move_of_the_host_A": 0.1, "guest_Bader_charge_e": -0.56, "guest_Hirshfeld_moment_muB": 0.26, "segregation_energy_eV": -0.32}}, {"form": "in place of Mo, 1.2 Å from the plane (the roomiest site)", "such_places_per_nm2": 0.95, "r²SCAN": {"site_without_the_guest": {"neighbours": "10 Mo at a mean 2.92 Å and 4 Ta at a mean 3.14 Å", "Voronoi_volume_A3": 16.6}, "guest_to_neighbours_A": {"Mo": [2.65, 2.68, 2.72, 2.77, 2.81, 2.87, 3.04, 3.11, 3.19, 3.27], "Ta": [2.71, 2.77, 3.17]}, "guest_Voronoi_volume_A3": 16.2, "largest_move_of_the_host_A": 0.2, "guest_Bader_charge_e": -0.6, "guest_Hirshfeld_moment_muB": 0.0, "segregation_energy_eV": -0.2}}, {"form": "in place of Mo, 3.4 Å from the plane (the tightest site)", "such_places_per_nm2": 0.95, "r²SCAN": {"site_without_the_guest": {"neighbours": "14 Mo at a mean 2.91 Å", "Voronoi_volume_A3": 15.6}, "guest_to_neighbours_A": {"Mo": [2.69, 2.69, 2.71, 2.73, 2.74, 2.74, 2.76, 2.77, 3.04, 3.06, 3.09, 3.11, 3.13, 3.14]}, "guest_Voronoi_volume_A3": 15.4, "largest_move_of_the_host_A": 0.13, "guest_Bader_charge_e": -0.45, "guest_Hirshfeld_moment_muB": 0.0, "segregation_energy_eV": 0.21}}], "lowest_form": {"segregation_energy_eV": {"r²SCAN": -0.51, "PBEsol": -0.48, "RPBE": -0.47}, "agreement": "The methods agree on the sign. In r²SCAN, PBEsol and RPBE the interface binds the guest. They span 0.04 eV, or 8% of the largest."}, "cohesion": {"method": "The cell is parted between its two materials by 13 Å of vacuum, with a dipole correction, and relaxed. The change in the work of separation is the guest's energy on the faces less that in its lowest form at the interface (Rice and Wang's measure), so a positive one strengthens it and a negative one embrittles it. This is ideal brittle parting, with no plasticity, and it matters only as far as the guest gathers there. r²SCAN relaxed 4 of the potential's forms on the faces. The two materials stay joined at the cell's second interface.", "lab_check": "This sort missed its lab check, of the sign of a guest's effect on adhesion. With the guest in the lowest form that counted on either face, r²SCAN (in some cases r²SCAN+rVV10) had the right sign in 12 of 13 cases where it lowers a measured adhesion, and in 6 of 11 where it raises one (3 of 11 before we found values on oxides' faces unsound, and stopped counting them). With the guest kept on the wire's face those were 9 of 13 and 9 of 11. Most of the measurements are loose, and a bare face can be far more reactive than a real one.", "doubts": ["Some of these results are doubtful; see the notes after them."], "with_the_guest_on_the_face_of_the_wire": {"form": "in place of Mo, 0.2 Å beneath the outermost plane of the face of Mo", "r²SCAN": {"site_without_the_guest": {"neighbours": "10 Mo at a mean 2.87 Å"}, "guest_to_neighbours_A": {"Mo": [2.54, 2.54, 2.75, 2.75, 2.75, 2.77, 2.9, 2.91, 3.11, 3.12]}, "largest_move_of_the_host_A": 0.07, "guest_Bader_charge_e": -0.56, "guest_Hirshfeld_moment_muB": 0.0, "change_in_work_function_eV": -0.04, "segregation_energy_eV": -0.85}, "PBEsol": {"guest_Hirshfeld_moment_muB": 0.0}, "RPBE": {"guest_Hirshfeld_moment_muB": 0.0}, "change_in_work_of_separation_eV_per_guest": {"r²SCAN": -0.33, "PBEsol": -0.32, "RPBE": -0.36}, "at_this_coverage": {"r²SCAN": {"J_m2": -0.05, "percent_of_the_clean_work": -0.9}}, "agreement": "The methods agree on the sign. In r²SCAN, PBEsol and RPBE it lowers the work of this parting, which isn't the easiest. They span 0.04 eV, or 11% of the largest."}, "with_the_guest_on_the_face_of_the_other_material": {"form": "added, 1.8 Å beyond the outermost plane of the face of TaN", "r²SCAN": {"guest_to_neighbours_A": {"Ta": [2.47, 2.48, 2.48], "N": [3.25]}, "largest_move_of_the_host_A": 0.03, "guest_Bader_charge_e": -0.6, "guest_Hirshfeld_moment_muB": 0.59, "change_in_work_function_eV": -0.33, "segregation_energy_eV": -1.2}, "PBEsol": {"guest_Hirshfeld_moment_muB": 0.0}, "RPBE": {"guest_Hirshfeld_moment_muB": 0.0}, "change_in_work_of_separation_eV_per_guest": {"r²SCAN": -0.68, "PBEsol": -0.5, "RPBE": -0.76}, "at_this_coverage": {"r²SCAN": {"J_m2": -0.1, "percent_of_the_clean_work": -1.8}}, "agreement": "The methods agree on the sign. In r²SCAN, PBEsol and RPBE it lowers the work of separation of the interface. They span 0.26 eV, or 34% of the largest."}, "notes_on_the_results": {"doubts": ["In r²SCAN, on the faces, the cell without the guest is magnetic, which may be an artefact."]}}, "structure": {"about": "The lowest form at the interface, relaxed in r²SCAN, in Å, from the guest outwards. The interface is normal to z.", "cell": [[0.0, 7.718, 0.0], [-13.643, 0.0, 0.0], [-0.869, -1.413, 24.556]], "atoms": "Ni 0.00 0.00 0.00; Mo -2.62 0.04 -0.03; Mo -0.81 2.57 -0.06; Ta 1.38 0.45 2.28; Mo 0.99 -2.51 -0.09; Mo -0.83 -1.21 -2.28; Mo 2.82 0.10 -0.05; Mo 1.00 1.38 -2.26; Ta -0.55 -1.70 2.31; Ta -1.52 1.05 2.29; Mo -1.68 -2.52 -0.03; Mo -1.70 1.35 -2.23; Mo 1.87 -1.16 -2.26; Mo 1.88 2.63 -0.06; N -0.23 -0.11 3.79; Ta 0.41 3.26 2.33; Ta 2.37 -2.37 2.34; Mo -3.54 -1.17 -2.24; Ta -3.47 -1.25 2.31; Mo -3.51 2.66 -0.01; Mo 3.72 -2.44 -0.07; Mo 0.08 0.11 -4.50; Mo 0.09 3.95 -2.27; Mo 3.72 1.42 -2.30; N 1.70 2.06 3.79; N 2.69 -0.72 3.79; N -1.20 2.63 3.79; Ta 3.34 2.51 2.33; N 0.74 -2.88 3.81; Ta 4.33 -0.30 2.33; N -3.14 0.39 3.79; N -2.17 -2.34 3.80; Mo -4.44 -2.44 0.00; Mo -4.45 1.41 -2.24; Ta -4.43 1.44 2.32; Mo -2.64 0.11 -4.49; Ta -2.50 -3.95 2.32; Mo 0.99 -2.46 -4.50; Mo -2.63 3.96 -2.24; Mo 4.63 -1.14 -2.28; Mo -0.82 2.68 -4.49; Mo 2.81 0.12 -4.49; Mo -5.36 0.18 -0.01; Mo 2.81 3.97 -2.31; Ta 1.40 0.39 5.20; Mo 4.65 2.75 -0.09; Mo -1.73 -2.46 -4.49; Ta -1.53 0.95 5.20; Ta -0.55 -1.80 5.21; Mo 5.56 0.22 -0.08; Mo 1.90 2.69 -4.51; Ta 0.42 3.16 5.21; N 4.65 1.41 3.77; Ta 2.37 -2.38 5.21; Mo -3.53 2.68 -4.47; Mo 3.72 -2.45 -4.49; N 3.67 -3.52 3.79; Ta -3.47 -1.28 5.21; N -4.11 3.12 3.80; Ta 5.32 -3.10 2.32; N -5.08 -1.87 3.79; N -0.23 -0.15 6.65; Ta 3.35 2.56 5.21; Mo -6.26 -1.15 -2.25; Ta 4.32 -0.21 5.21; Mo -4.45 -2.45 -4.48; Ta -6.36 -0.87 2.31; Mo -6.27 2.79 -0.02; Mo 6.46 -2.34 -0.04; Ta -5.39 -3.58 2.32; Mo -0.82 -1.18 -6.74; Mo -5.35 -3.73 -2.24; N 5.63 -1.36 3.77; Mo 0.99 1.39 -6.73; Ta 6.30 1.86 2.31; Mo -5.36 0.12 -4.48; Mo 6.47 1.43 -2.26; Ta -4.45 1.46 5.21; Mo 4.65 2.69 -4.50; Ta -2.50 -4.02 5.21; Mo 5.56 -3.71 -2.26; Mo 1.90 -1.18 -6.72; Mo -1.73 1.40 -6.75; Mo 5.56 0.12 -4.49; N 1.72 2.04 6.65; N -6.06 0.86 3.78; N 2.70 -0.72 6.65; N -1.20 2.60 6.65; N 0.75 -2.91 6.65; N -3.15 0.37 6.66; N -2.17 -2.37 6.66; Mo -3.54 -1.17 -6.74; Mo 3.73 1.40 -6.72; Mo 0.08 3.96 -6.74; Ta 5.30 -2.98 5.21; Mo -6.27 2.70 -4.48; Mo -4.45 1.41 -6.74; Ta 1.39 0.40 8.09; Mo 6.47 -2.44 -4.49; N 4.65 1.45 6.65; Mo 4.65 -1.17 -6.72; Mo -2.64 3.97 -6.75; Ta -6.40 -0.77 5.21; Ta -1.53 0.95 8.10; Mo 2.82 3.97 -6.72; Ta -5.42 -3.52 5.21; Ta -0.55 -1.80 8.10; N 3.67 -3.50 6.65; Ta 6.27 1.98 5.21; N 6.61 3.60 3.78; N -4.12 3.11 6.66; N -5.10 -1.86 6.66; Ta 0.42 3.16 8.10; Ta 2.37 -2.37 8.09; N 5.62 -1.32 6.66; Ta -3.47 -1.29 8.10; Mo 0.09 0.09 -8.96; N -6.07 0.89 6.66; Ta 3.34 2.57 8.10; Ta 4.32 -0.20 8.10; Mo -6.26 -1.16 -6.73; Mo 1.00 -2.49 -8.95; Ta -4.45 1.45 8.10; Mo 2.83 0.10 -8.93; Mo -2.63 0.11 -9.00; Ta -2.50 -4.03 8.10; Mo -0.82 2.67 -8.98; Mo 6.47 1.41 -6.72; Mo -5.35 3.98 -6.73; Mo -1.73 -2.47 -8.99; N -0.23 -0.11 9.51; Mo 1.92 2.66 -8.94; Mo 5.56 3.98 -6.72; N 1.71 2.08 9.51; N 2.68 -0.70 9.51; N -1.20 2.63 9.52; N 0.74 -2.87 9.51; Mo 3.74 -2.47 -8.92; N -3.14 0.37 9.52; Mo -3.54 2.70 -8.99; N -2.17 -2.36 9.52; Ta 5.30 -2.97 8.10; Mo -4.44 -2.44 -8.99; Ta -6.40 -0.78 8.11; Ta -5.42 -3.52 8.11; Mo 4.64 2.69 -8.92; Ta 6.27 1.98 8.11; Mo -5.35 0.13 -8.97; N -7.05 -4.08 6.66; Mo 5.55 0.13 -8.93; N 4.64 1.44 9.53; N 3.66 -3.49 9.52; N -4.11 3.10 9.52; N -5.09 -1.89 9.53; Ta 1.39 0.49 10.98; Ta -0.56 -1.70 11.00; Ta -1.53 1.02 11.00; N 5.62 -1.35 9.54; Mo -6.26 2.71 -8.96; Mo 1.01 1.29 -11.16; Mo 6.47 -2.44 -8.95; Mo -0.79 -1.26 -11.22; N -6.06 0.85 9.54; Mo 1.90 -1.26 -11.13; Mo -1.70 1.35 -11.24; Ta 2.36 -2.32 10.98; Ta -3.46 -1.30 11.00; Ta 3.34 2.58 10.98; Ta 4.32 -0.25 10.98; Mo -3.53 -1.13 -11.24; Mo 0.11 3.86 -11.19; Mo 3.72 1.37 -11.18; Ta 0.41 -4.45 10.99; Ta -4.43 1.40 11.00; Ta -2.50 -3.99 11.00; Mo 2.81 3.92 -11.15; Mo 4.64 -1.19 -11.19; Mo -4.45 1.49 -11.23; Mo -2.62 3.97 -11.24; N -7.04 -4.12 9.54; Ta 5.30 -3.06 10.99; Ta -6.37 -0.89 11.01; Ta -5.40 -3.62 11.00; Ta 6.29 1.87 11.00; Mo -6.26 -1.07 -11.17; Mo 6.48 1.47 -11.15; Mo -5.36 4.08 -11.21; Mo 5.56 3.99 -11.16"}, "run_times": ["relaxations with the learned potential PET-MAD, which propose the guest's sites, 3 runs (128 to 188 atoms): 167 to 268 s each on 16 vCPUs (AMD EPYC).", "r²SCAN relaxation (128 atoms): 151 s on 8 vCPUs (AMD EPYC).", "r²SCAN relaxation, 9 runs (128 to 188 atoms): 344 to 2,708 s each on 16 vCPUs (AMD EPYC, AMD EPYC 9755, Intel Xeon).", "r²SCAN single point, with a search for lower electronic states, in the DFT code, 2 runs (128 to 188 atoms): 35 to 348 s each on one H200.", "r²SCAN single point, with a search for lower electronic states, in the DFT code, 11 runs (128 to 189 atoms): 37 to 418 s each on one H100.", "PBEsol stresses of the perfect crystal, for its lattice, in the DFT code (1 atoms): 5 s on 16 vCPUs (AMD EPYC).", "PBEsol single point, with a search for lower electronic states, in the DFT code, 4 runs (128 to 189 atoms): 34 to 84 s each on one H100.", "PBEsol single point, with a search for lower electronic states, in the DFT code (128 atoms): 269 s on 16 vCPUs (AMD EPYC).", "RPBE stresses of the perfect crystal, for its lattice, in the DFT code (1 atoms): 4 s on 16 vCPUs (AMD EPYC).", "RPBE single point, with a search for lower electronic states, in the DFT code, 4 runs (128 to 189 atoms): 21 to 150 s each on one H100.", "RPBE single point, with a search for lower electronic states, in the DFT code (128 atoms): 164 s on 16 vCPUs (AMD EPYC).", "r²SCAN relaxation, in which at least one calculation stopped for want of memory, 4 runs: 1,086 to 2,364 s each on 16 vCPUs (AMD EPYC, AMD EPYC 9755, Intel Xeon).", "r²SCAN relaxation, 9 runs (188 to 189 atoms): 16 to 130 s each on one H100.", "r²SCAN single point, with a search for lower electronic states, in the DFT code (188 atoms): 1,672 s on 16 vCPUs (AMD EPYC).", "PBEsol single point, with a search for lower electronic states, in the DFT code, 2 runs (188 atoms): 36 to 40 s each on one H200.", "RPBE single point, with a search for lower electronic states, in the DFT code, 2 runs (188 atoms): 43 to 45 s each on one H200."]}